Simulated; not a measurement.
{"formula": "Ag2PbMgCl6", "space_group": "R3", "property": "orbital make-up of the electronic states", "method": {"name": "r²SCAN+rVV10, with Löwdin's projections of the states", "program": "our DFT code", "known_error": "In our tests on 61 crystals, our DFT code and VASP agreed within 0.05 eV on a centre and 1 point on a share nine times in ten, but another choice of orbitals often changes a share by 10 to 60% of itself, and typically moves a centre by 0.1 eV, or by 0.3 for an early metal's d and 0.7 for a metal's p."}, "notes": ["Our DFT code projects the states on free atoms' orbitals, made orthogonal by Löwdin's method, and our own script averages over energy, so counts and shares are approximate.", "A shell's centre is the mean energy of the middle 80% of its filled states, over all its element's atoms, and its marks are the means around their 10% and 90% points. Its count includes its share of the bonds, so a formally empty shell has one too.", "Energies are from the valence-band top, and states are counted down to −12 eV, or −17 for Pb 6s, Pb 6p and Cl 3p. A shell may have gaps between its marks, so its centre is a mean and needn't be a level. Weight in a distant band can pull a mark far out, and the centre too.", "The shares of the highest filled and the lowest empty state are means over any states that are degenerate with them. Those within 0.3 eV can differ, since a flatter band nearby can outweigh that state.", "These states are calculated without spin–orbit coupling, which would split Pb 6p.", "The remaining notes are on the crystal's structure and ground state.", "r²SCAN+rVV10 puts Cu's and Ag's filled d levels too high, so such a compound's gap is typically 1 to 2 eV too narrow, and can close.", "With spin–orbit coupling a gap in r²SCAN+rVV10 is usually too narrow, so it needn't be nearer the real one than the gap without."], "caution": "Some of these results are doubtful; see the notes after them.", "structure": {"cell": {"a": 6.81, "c": 18.288}, "sites": [["Ag", "3a", 0, 0, 0], ["Ag", "3a", 0, 0, 0.4833], ["Pb", "3a", 0, 0, 0.1943], ["Mg", "3a", 0, 0, 0.6866], ["Cl", "9b", 0.013, 0.7155, 0.6011], ["Cl", "9b", 0.0162, 0.3636, 0.4261]], "relaxed_in": "r²SCAN+rVV10", "starting_structure": "a calculated one from the Alexandria database"}, "values": {"filled_shells": {"Ag 4d": {"electrons_per_atom": 9.9, "centre_eV": -1.76, "lower_mark_eV": -3.5, "upper_mark_eV": -0.5}, "Pb 6s": {"electrons_per_atom": 2.0, "centre_eV": -6.63, "lower_mark_eV": -8.3, "upper_mark_eV": -1.2}, "Pb 6p": {"electrons_per_atom": 1.2, "centre_eV": null, "lower_mark_eV": null, "upper_mark_eV": -2.2}, "Cl 3p": {"electrons_per_atom": 5.6, "centre_eV": -2.83, "lower_mark_eV": -4.3, "upper_mark_eV": -0.9}}, "shares_within_0.3_eV_of_the_valence_band_top_percent": {"Ag 4d": 51, "Cl 3p": 47, "Pb 6s": 1, "the rest": 1}, "shares_within_0.3_eV_of_the_conduction_band_bottom_percent": {"Pb 6p": 39, "Cl 3p": 12, "Pb 6s": 1, "the rest": 48}, "shares_of_the_highest_filled_state_percent": {"Cl 3p": 50, "Ag 4d": 48, "Pb 6s": 1, "the rest": 1}, "shares_of_the_lowest_empty_state_percent": {"Pb 6p": 33, "Cl 3p": 10, "Pb 6s": 1, "the rest": 55}}, "ground_state": {"method": "r²SCAN+rVV10", "program": "our DFT code", "energy_above_hull_meV_per_atom": 50, "magnetic_order": "none"}, "notes_on_the_results": {"notes": ["Part of Pb 6p lies far down, among the s bands, which pull its lower mark down to −15.0 eV, and can pull its centre too, which comes out at −5.46 eV, so neither is given as a value.", "The rest of the states lies in shells that aren't named, such as most elements' outer s, or in no orbital, as between the atoms. At the conduction-band bottom it is so large that the named shells are a poor description. Most metals' empty p shells aren't projected on, so their neighbours' counts and shares take in part of that weight."]}, "run_times": {"this_property": ["Our DFT code, r²SCAN+rVV10 single point with density of states (10 atoms, 5×5×5 k-mesh, 10×10×10 k-mesh for the density of states): 47 s on 16 vCPUs (Intel Xeon)."]}}